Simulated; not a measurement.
{"film": "densified amorphous SiO₂", "guest": "Fe", "method": "Plane-wave PAW DFT in our DFT code, at Γ, in fixed periodic cells with one added atom of the guest. Many starts were proposed by a learned potential, and r²SCAN found every structure here, with a cutoff of 330 eV, coarse grids and a held total spin. Energies are single points at those structures, with a free spin and the program's search for lower electronic states, in r²SCAN, r²SCAN+rVV10 and PBEsol at 570 eV, and in HSE06 and DD-PBE0 at 510 eV. (The cutoffs are smooth, and the program's warnings quote their upper ends, 10% higher.) Another method may prefer another site, spin or path than r²SCAN's. DD-PBE0 is PBE0 with 1/ε∞ of exact exchange, here 0.43. A full shell with a wide gap was tested for a magnetic state only in r²SCAN. There is no spin–orbit coupling, and no thermal or zero-point term. A cell's highest filled and lowest empty Kohn–Sham levels are given where they lie at the guest, shifted for its images, which can put them outside the gap.", "cells": "The film is modelled by 5 periodic cells, with no surface, which were chosen from 12 for a low energy and a wide gap. Each was built from chosen groups, with no dangling bond, by Wooten, Winer and Weaire's bond switching on our own rough springs, at a chosen 2.7 g/cm³, so its chemistry is assumed, and a deposited film has more defects. The learned potential PET-MAD-S 1.6 then relaxed each, with or without a brief anneal, and kept whichever of 40 or more local disturbances lowered it, and r²SCAN+rVV10 relaxed it to zero stress. This record uses 2 of them.", "check_against_measurements": "We found no measured energy of solution or charge level to check these against. Ten ions' bonds in silica, two silicate glasses and As₂Se₃ were a mean of 3.7% from those in X-ray absorption, and mostly too long, which missed our mark of 3%. The measured ions have compensating charges nearby, which these lack, and six are in a glass of another composition.", "known_errors": "Cells scatter by a median 0.14 eV, and in 10 trials another seed's first search moved the stablest energy by a mean of 0.15 eV (each about 6% of a typical one), and at worst by 0.65 eV. In cells four times as large, 9 energies at charge +1 moved by a mean of 0.02 eV (about 1%), 16 at +2 by 0.10 eV (2%), and 10 at higher charges by 0.25 eV (5%), and at worst by 0.53 eV. About a tenth of charged sites have a potential that is centred away from the guest, and can be further off. VASP's r²SCAN, at the same structures, differed from 21 energies of solution by a mean of 0.04 eV (1.5%). A search twice as hard found a site over 0.1 eV lower for 16 of 81 charges, and ended that much higher for 3. Real films have rarer and deeper sites, and other defects, than a few small cells do, and their density may differ.", "film_alone": {"atoms_in_a_cell": {"Si": 40, "O": 80}, "density_g_per_cm3": 2.57, "r²SCAN_permittivity_at_Γ_as_a_median_of_three_cells": {"static": 4.32, "optical": 2.33}, "gap_at_Γ_eV": {"r²SCAN": 6.37, "r²SCAN+rVV10": 6.26, "PBEsol": 5.62, "HSE06": 7.54, "DD-PBE0": 10.23}}, "definitions": "An energy of solution is that of moving one atom from its own crystal (ferromagnetic bcc Fe, relaxed in each semilocal method on a dense mesh), or from the vacuum, to the lowest site found in a cell. Any electrons go to or from the middle of that method's gap. A real contact sets another Fermi level, and each eV higher adds the charge × 1 eV, so a negative energy needn't mean that the metal dissolves. A charge is the whole cell's, and needn't be the guest's oxidation state. Its images are corrected by Kumagai and Oba's scheme. Charges from −1 to +3 were tried. A learned potential relaxed over 100 starts in a cell, in its voids and its bonds, and at each charge r²SCAN relaxed the lowest few and some others. The guest replaces no atom, so a slow reaction with the film could end lower. A charge has values only if r²SCAN leaves no loose electron, hole or spin in the film in at least half of the cells, though the film's own bonds may take up or give a pair of electrons. A level under 0 or over the gap lies in a band. Two of the film's atoms count as bonded up to 0.33 Å over their covalent radii's sum, unless both are Si, Ge, B or P and they share two or more N, O or C neighbours. A bond is listed as broken or made only if their distance also changes by over 0.5 Å, and a metal's contacts with metals, Si or Ge aren't listed.", "stablest_charge_at_mid-gap": {"r²SCAN": "+1", "r²SCAN+rVV10": "+1", "PBEsol": "+1", "HSE06": "+2", "DD-PBE0": "+2"}, "its_mean_energy_of_solution_eV": {"from_its_crystal": {"r²SCAN": 2.74, "r²SCAN+rVV10": 2.64, "PBEsol": 3.46}, "from_the_free_atom": {"r²SCAN": -1.89, "r²SCAN+rVV10": -2.25, "PBEsol": -2.2, "HSE06": -1.68, "DD-PBE0": -2.17}}, "references'_moments_μB": {"the_free_atom": 4.0, "an_atom_of_its_crystal": {"r²SCAN": 2.6, "r²SCAN+rVV10": 2.6, "PBEsol": 2.1}}, "mean_charge_levels_over_the_valence_edge_eV": {"r²SCAN": {"+3/+2": -0.55, "+2/+1": 2.87, "+1/0": 3.34, "0/−1": 5.24}, "r²SCAN+rVV10": {"+3/+2": -0.53, "+2/+1": 2.88, "+1/0": 3.34, "0/−1": 5.24}, "PBEsol": {"+3/+2": -0.5, "+2/+1": 2.39, "+1/0": 3.02, "0/−1": 4.45}, "HSE06": {"+3/+2": -0.17, "+2/+1": 3.9, "+1/0": 4.17, "0/−1": 6.42}, "DD-PBE0": {"+3/+2": 1.13, "+2/0": 5.68, "0/−1": 8.54}}, "methods_agree_on": {"the_stablest_charge": false, "the_sign_from_its_crystal": true, "the_sign_from_the_free_atom": true}, "by_charge": {"−1": {"mean_from_its_crystal_eV": {"r²SCAN": 4.95, "r²SCAN+rVV10": 4.95, "PBEsol": 5.32}, "mean_from_the_free_atom_eV": {"r²SCAN": 0.32, "r²SCAN+rVV10": 0.06, "PBEsol": -0.34, "HSE06": 1.5, "DD-PBE0": 2.38}, "r²SCAN_lowest_sites": {"cell 1": {"from_its_crystal_eV": 4.96, "charge_correction_in_that_eV": 0.36, "film's_bonds_changed": {"broken": {"Si–O": 1}}, "neighbours_Å": "O 1.93, Si 2.22, O 2.29", "guest's_Bader_charge_e": 0.53, "cell's_moment_μB": 3.0, "guest's_Hirshfeld_moment_μB": 2.89, "highest_filled_level": {"over_the_film's_valence_edge_eV": 5.88, "share_on_the_guest": 0.76}, "atoms_within_3.6_Å_of_the_guest_xyz": "O -0.54 0.63 -1.74; Si 2.04 -0.75 0.43; O -2.11 0.70 0.57; O 1.02 2.10 1.14; Si 0.70 0.28 -2.64; O -1.25 -0.32 2.76; O 1.26 -1.28 -2.62; Si -2.59 -0.10 1.92; O -1.01 3.08 -0.16; O 2.75 0.15 1.74; Si -2.36 2.26 0.13; O 2.26 -2.32 0.94; Si 0.52 3.36 0.25; O -1.27 -3.16 0.62; O 1.95 1.33 -2.56; O 3.39 -0.61 -0.60; Si 2.39 1.69 1.95"}, "cell 2": {"from_its_crystal_eV": 4.94, "charge_correction_in_that_eV": 0.34, "film's_bonds_changed": {"broken": {"Si–O": 2}}, "neighbours_Å": "O 1.85, O 1.87, Si 2.22, Si 2.33", "guest's_Bader_charge_e": 0.74, "cell's_moment_μB": 3.0, "guest's_Hirshfeld_moment_μB": 2.85, "highest_filled_level": {"over_the_film's_valence_edge_eV": 4.17, "share_on_the_guest": 0.79}, "lowest_empty_level": {"over_the_film's_valence_edge_eV": 5.91, "share_on_the_guest": 0.81}, "atoms_within_3.6_Å_of_the_guest_xyz": "O 0.22 1.06 1.50; O 1.65 -0.37 -0.80; Si -1.60 -0.90 1.24; Si -0.50 -1.59 -1.63; Si 2.67 0.80 -0.54; O -0.67 2.43 -1.38; O -0.23 -0.69 -2.96; O 1.93 2.27 -0.74; O -0.94 -1.72 2.51; O -2.64 0.23 1.88; O -2.57 -2.04 0.63; Si 0.32 2.32 2.43; O 0.57 -2.81 -1.82; Si 0.73 3.26 -1.15; O -2.03 -2.23 -1.89; O 3.43 0.58 0.89"}}}, "0": {"mean_from_its_crystal_eV": {"r²SCAN": 2.9, "r²SCAN+rVV10": 2.84, "PBEsol": 3.68}, "mean_from_the_free_atom_eV": {"r²SCAN": -1.73, "r²SCAN+rVV10": -2.04, "PBEsol": -1.98, "HSE06": -1.16, "DD-PBE0": -1.05}, "r²SCAN_lowest_sites": {"cell 1": {"from_its_crystal_eV": 2.79, "film's_bonds_changed": {"broken": {"Si–O": 1}}, "neighbours_Å": "O 1.83, O 2.19, Si 2.37, O 2.41", "guest's_Bader_charge_e": 1.04, "cell's_moment_μB": 4.0, "guest's_Hirshfeld_moment_μB": 3.59, "highest_filled_level": {"over_the_film's_valence_edge_eV": 3.13, "share_on_the_guest": 0.91}, "lowest_empty_level": {"over_the_film's_valence_edge_eV": 4.9, "share_on_the_guest": 0.82}, "atoms_within_3.6_Å_of_the_guest_xyz": "O -0.33 0.49 -1.74; O -2.02 0.64 0.54; Si 2.16 -0.88 0.40; O 1.02 1.93 1.01; Si 0.83 0.16 -2.78; O -1.16 -0.46 2.63; O -0.99 2.98 -0.24; Si -2.55 -0.19 1.86; Si -2.35 2.20 0.09; O 2.74 0.05 1.70; O 1.34 -1.39 -2.63; Si 0.55 3.26 0.16; O 2.26 -2.44 0.85; Si 2.40 1.60 1.88; O -1.21 -3.19 0.55; O 2.04 1.21 -2.64; O 3.44 -0.69 -0.65"}, "cell 2": {"from_its_crystal_eV": 3.0, "film's_bonds_changed": {"broken": {"Si–O": 1}}, "neighbours_Å": "O 1.82, O 2.18, Si 2.35, O 2.37", "guest's_Bader_charge_e": 1.04, "cell's_moment_μB": 4.0, "guest's_Hirshfeld_moment_μB": 3.57, "highest_filled_level": {"over_the_film's_valence_edge_eV": 3.13, "share_on_the_guest": 0.91}, "lowest_empty_level": {"over_the_film's_valence_edge_eV": 4.92, "share_on_the_guest": 0.83}, "atoms_within_3.6_Å_of_the_guest_xyz": "O 1.15 -0.67 -1.24; O -1.76 -0.24 -1.26; Si 0.46 2.12 0.92; O -2.07 -0.21 1.13; Si -3.02 -0.09 -0.20; O -1.12 2.67 1.18; Si 2.50 -0.18 -1.90; Si -1.72 -0.29 2.74; Si -1.55 -0.33 -2.88; O 1.72 -2.07 1.92; O -0.46 -1.24 3.03; O 1.18 2.21 2.39; O -0.30 0.51 -3.42; O 1.25 3.27 0.00"}}}, "+1": {"mean_from_its_crystal_eV": {"r²SCAN": 2.74, "r²SCAN+rVV10": 2.64, "PBEsol": 3.46}, "mean_from_the_free_atom_eV": {"r²SCAN": -1.89, "r²SCAN+rVV10": -2.25, "PBEsol": -2.2, "HSE06": -1.55, "DD-PBE0": -1.58}, "r²SCAN_lowest_sites": {"cell 1": {"from_its_crystal_eV": 2.73, "charge_correction_in_that_eV": 0.4, "film's_bonds_changed": "none", "neighbours_Å": "O 2.17, O 2.21, O 2.24, O 2.30", "guest's_Bader_charge_e": 0.88, "cell's_moment_μB": 3.0, "guest's_Hirshfeld_moment_μB": 2.87, "highest_filled_level": {"over_the_film's_valence_edge_eV": 4.05, "share_on_the_guest": 0.88}, "atoms_within_3.6_Å_of_the_guest_xyz": "O -0.33 -2.14 -0.16; O -0.86 -0.15 -2.02; O 1.62 1.16 1.02; O -2.01 0.63 0.93; O -0.91 2.57 -0.23; O 2.76 -0.39 -0.72; Si 2.82 0.02 0.85; Si -1.61 2.20 1.18; O 1.16 1.48 -2.50; Si -1.04 -2.69 1.24; O -0.44 2.16 2.32; Si 0.03 0.60 -3.22; Si -2.49 -0.54 -2.18; Si 0.14 -2.99 -1.53; O 2.56 -1.27 1.78; Si 1.18 2.24 2.22; O 1.45 -2.24 -2.07; O -2.46 -1.96 1.41; Si -3.03 -0.46 1.63; O -0.10 -2.40 2.51"}, "cell 2": {"from_its_crystal_eV": 2.75, "charge_correction_in_that_eV": 0.38, "film's_bonds_changed": "none", "neighbours_Å": "O 2.13, O 2.14, O 2.15, O 2.34", "guest's_Bader_charge_e": 0.87, "cell's_moment_μB": 3.0, "guest's_Hirshfeld_moment_μB": 2.9, "highest_filled_level": {"over_the_film's_valence_edge_eV": 3.65, "share_on_the_guest": 0.88}, "atoms_within_3.6_Å_of_the_guest_xyz": "O -1.06 -0.09 -1.85; O 1.22 0.62 -1.65; O 1.10 1.00 1.56; O -0.46 -1.67 1.57; O 2.05 -1.33 1.09; Si 0.90 -2.49 1.17; Si 0.19 0.27 -2.88; Si 0.25 2.42 1.77; Si 2.40 0.03 1.93; O -1.32 2.11 2.00; Si -2.17 -1.30 -2.03; O 0.50 -3.26 -0.14; O -3.01 0.24 1.39; Si 2.80 1.07 -1.60; O 0.74 3.31 0.49; O -1.54 -2.74 -1.70; Si -2.25 0.93 2.65"}}}, "+2": {"mean_from_its_crystal_eV": {"r²SCAN": 3.05, "r²SCAN+rVV10": 2.89, "PBEsol": 3.88}, "mean_from_the_free_atom_eV": {"r²SCAN": -1.57, "r²SCAN+rVV10": -1.99, "PBEsol": -1.78, "HSE06": -1.68, "DD-PBE0": -2.17}, "r²SCAN_lowest_sites": {"cell 1": {"from_its_crystal_eV": 3.13, "charge_correction_in_that_eV": 1.54, "film's_bonds_changed": "none", "neighbours_Å": "O 2.04, O 2.14, O 2.20, O 2.25, O 2.51", "guest's_Bader_charge_e": 1.51, "cell's_moment_μB": 4.0, "guest's_Hirshfeld_moment_μB": 3.69, "highest_filled_level": {"over_the_film's_valence_edge_eV": 0.06, "share_on_the_guest": 0.92}, "lowest_empty_level": {"over_the_film's_valence_edge_eV": 1.51, "share_on_the_guest": 0.9}, "atoms_within_3.6_Å_of_the_guest_xyz": "O -0.89 -0.26 -1.82; O 1.54 0.91 1.17; O -1.90 0.42 1.02; O -0.30 -2.23 0.02; O -0.81 2.37 -0.05; O 2.55 -0.58 -0.55; O 1.10 1.31 -2.25; Si -1.60 2.04 1.34; Si 2.83 -0.18 1.01; Si 0.01 0.47 -3.07; O -0.46 1.97 2.50; Si -2.54 -0.69 -2.02; Si -1.03 -2.84 1.42; Si 1.16 2.06 2.40; Si 0.11 -3.14 -1.36; O 1.42 -2.44 -1.95; Si -3.01 -0.61 1.75; O 2.56 -1.43 1.97; O -2.45 -2.10 1.57"}, "cell 2": {"from_its_crystal_eV": 2.98, "charge_correction_in_that_eV": 1.42, "film's_bonds_changed": {"broken": {"Si–O": 2}, "made": {"Si–O": 2}}, "neighbours_Å": "O 1.89, O 2.21, O 2.32, O 2.35, O 2.37, O 2.55", "guest's_Bader_charge_e": 1.47, "cell's_moment_μB": 4.0, "guest's_Hirshfeld_moment_μB": 3.64, "highest_filled_level": {"over_the_film's_valence_edge_eV": 0.96, "share_on_the_guest": 0.93}, "lowest_empty_level": {"over_the_film's_valence_edge_eV": 2.69, "share_on_the_guest": 0.87}, "atoms_within_3.6_Å_of_the_guest_xyz": "O 1.47 -0.65 -0.99; O 0.61 -1.54 1.45; O -1.75 0.70 1.35; O -0.61 1.45 -1.74; O -1.61 -0.88 -1.50; O 1.62 0.70 1.84; O -0.19 -2.93 -0.66; O 1.99 1.81 -1.41; Si -1.74 0.48 -2.44; Si 2.61 0.29 -1.57; Si 1.80 -0.85 2.34; Si 0.29 -3.06 0.87; Si -1.12 -2.45 -1.89; Si 0.72 2.28 -2.27; Si -2.82 -0.47 1.95; Si -1.82 2.31 1.87; O -1.32 3.23 0.66"}}}, "+3": {"mean_from_its_crystal_eV": {"r²SCAN": 6.79, "r²SCAN+rVV10": 6.56, "PBEsol": 7.18}, "mean_from_the_free_atom_eV": {"r²SCAN": 2.16, "r²SCAN+rVV10": 1.67, "PBEsol": 1.53, "HSE06": 2.27, "DD-PBE0": 1.82}, "r²SCAN_lowest_sites": {"cell 1": {"from_its_crystal_eV": 7.21, "charge_correction_in_that_eV": 3.36, "film's_bonds_changed": "none", "neighbours_Å": "O 1.98, O 2.05, O 2.12, O 2.14, O 2.21, O 2.51", "guest's_Bader_charge_e": 1.9, "cell's_moment_μB": 5.0, "guest's_Hirshfeld_moment_μB": 4.16, "lowest_empty_level": {"over_the_film's_valence_edge_eV": -1.77, "share_on_the_guest": 0.86}, "atoms_within_3.6_Å_of_the_guest_xyz": "O -1.15 -0.62 -1.49; O 1.27 0.60 1.48; O 0.73 0.92 -1.76; O -0.95 1.89 0.31; O 1.98 -0.98 -0.20; O -2.12 0.02 1.34; O -0.60 -2.68 0.34; Si -0.32 0.11 -2.79; Si 2.50 -0.59 1.35; Si -1.86 1.61 1.70; Si 1.87 2.21 -1.66; O -0.73 1.60 2.87; Si 0.89 1.71 2.78; Si -0.44 3.34 -0.40; O 1.16 3.14 -0.54; Si -2.85 -1.06 -1.65; O 1.10 -2.94 -1.65; Si 2.49 -2.33 -1.14"}, "cell 2": {"from_its_crystal_eV": 6.37, "charge_correction_in_that_eV": 3.24, "film's_bonds_changed": {"broken": {"Si–O": 2}, "made": {"Si–O": 2}}, "neighbours_Å": "O 1.80, O 2.09, O 2.11, O 2.25, O 2.40", "guest's_Bader_charge_e": 1.86, "cell's_moment_μB": 5.0, "guest's_Hirshfeld_moment_μB": 4.12, "lowest_empty_level": {"over_the_film's_valence_edge_eV": -1.1, "share_on_the_guest": 0.89}, "atoms_within_3.6_Å_of_the_guest_xyz": "O 1.51 -0.43 -0.89; O 0.61 -1.30 1.52; O -1.52 -0.68 -1.31; O -0.53 1.57 -1.52; O -1.71 0.86 1.45; O 1.64 0.90 1.92; O -0.17 -2.65 -0.49; Si -1.71 0.69 -2.29; Si 0.31 -2.89 1.04; O 2.02 1.99 -1.22; Si -1.11 -2.29 -1.76; Si 1.81 -0.63 2.47; Si 2.71 0.53 -1.46; Si 0.76 2.47 -2.10; Si -2.79 -0.30 2.09"}}}}, "run_times": ["the guest's starting places, by geometry alone, 2 runs: 14 to 16 s each on 4 vCPUs (AMD EPYC 9755).", "relaxations with a learned potential, and not DFT, 20 runs (121 atoms): 4 to 23 s each on one shared H100.", "relaxations at each charge, in r²SCAN at the searches' cutoff, in our DFT code, 2 runs (121 atoms): 294 to 338 s each on one H100.", "single points in r²SCAN, then r²SCAN+rVV10, then PBEsol, with the search for lower states, in our DFT code, 12 runs (120 to 121 atoms): 51 to 520 s each on 8 vCPUs (AMD EPYC, AMD EPYC 9755).", "single points in HSE06, then DD-PBE0, with the search for lower states, in our DFT code, 2 runs (120 atoms): 13 to 21 s each on one H200.", "single points in HSE06, then DD-PBE0, with the search for lower states, in our DFT code, 10 runs (121 atoms): 29 to 76 s each on one H100.", "relaxations of the film with the guest taken out, in r²SCAN at the searches' cutoff, in our DFT code, 2 runs (120 atoms): 356 to 370 s each on 4 vCPUs (AMD EPYC 9755).", "single points in r²SCAN, with the search for lower states, in our DFT code (120 atoms): 116 s on 8 vCPUs (AMD EPYC 9755).", "the free atom in r²SCAN, in our DFT code (1 atoms): 56 s on 8 vCPUs (AMD EPYC).", "the free atom in r²SCAN+rVV10, in our DFT code (1 atoms): 90 s on 8 vCPUs (AMD EPYC).", "the free atom in PBEsol, in our DFT code (1 atoms): 75 s on 8 vCPUs (AMD EPYC).", "the free atom in HSE06, in our DFT code (1 atoms): 60 s on 8 vCPUs (AMD EPYC).", "the free atom in DD-PBE0, in our DFT code (1 atoms): 295 s on 8 vCPUs (AMD EPYC 9755).", "the guest's own crystal, relaxed in r²SCAN, in our DFT code (1 atoms): 8 s on 8 vCPUs (AMD EPYC).", "the guest's own crystal, relaxed in r²SCAN+rVV10, in our DFT code (1 atoms): 10 s on 8 vCPUs (AMD EPYC).", "the guest's own crystal, relaxed in PBEsol, in our DFT code (1 atoms): 7 s on 8 vCPUs (AMD EPYC)."]}